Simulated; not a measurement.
{"formula": "CeOs4B4", "space_group": "P4_2/n", "property": "Bader charges", "method": {"name": "r²SCAN, with Bader's analysis of the density", "program": "our DFT code", "known_error": "In our tests on over 100 crystals, our DFT code's and VASP's mean charges of an element differed by 0.01 e in the median, and by about 0.3 e at most, in perchlorates, where our DFT code's match a calculation with all the electrons."}, "notes": ["A Bader charge is not an oxidation state: in a salt it's usually smaller, and in an alloy it also counts how the atoms share the space.", "Our own script averages the atoms' charges, and gives any maximum of the density on a bond between two like atoms of a non-metal or metalloid to those atoms.", "The values leave out spin–orbit coupling.", "The remaining notes are on the crystal's structure and ground state.", "r²SCAN leaves the 4f electron of trivalent Ce at the Fermi level, which can make an insulator a metal. A partly filled 4f shell has several states in r²SCAN, and a calculation can end in one that is up to 0.1 eV per atom above the lowest.", "In our tests on intermetallic compounds and pnictides of trivalent Ce, HSE06 closed so narrow a gap in about half, and widened it in most others. So the gap in r²SCAN can be too wide as well as too narrow, and the crystal may be a metal.", "r²SCAN can choose the wrong magnetic order, or give one to a crystal that really has none."], "caution": "The crystal's structure or ground state is in some doubt; see the notes after the results.", "structure": {"origin_choice": 2, "cell": {"a": 7.551, "c": 3.998}, "sites": [["Ce", "2a", 0.25, 0.25, 0.25], ["Os", "8g", 0.1056, 0.6418, 0.1397], ["B", "8g", 0.0313, 0.9131, 0.1392]], "relaxed_in": "r²SCAN", "starting_structure": "a calculated one from the Materials Project"}, "values": {"mean_charges_e": {"Ce": 1.67, "Os": -0.25, "B": -0.16}, "mean_basin_volumes_Å3": {"Ce": 18.6, "Os": 16.1, "B": 7.7}}, "ground_state": {"method": "r²SCAN", "program": "our DFT code", "energy_above_hull_meV_per_atom": 0, "magnetic_order": "antiferromagnetic"}, "notes_on_the_results": {"notes": ["The remaining notes are on the crystal's structure and ground state.", "DFT often gives a metal weak moments that the real one lacks, so this one's may not be real."]}, "run_times": {"this_property": ["Our DFT code, r²SCAN single point with Bader charges (36 atoms, 256 k-points, spin-polarised): 7.8 min on 16 vCPUs (Intel Xeon)."]}}